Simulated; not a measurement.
{"formula": "CsYbS2", "space_group": "R-3m", "property": "lattice thermal conductivity", "of": {"temperature_K": 600}, "method": {"name": "the phonons' Boltzmann equation with three-phonon, four-phonon and isotope scattering but none by electrons or spins, and wave-like tunnelling between branches, on forces from r²SCAN+rVV10", "program": "The DFT code, phono3py 4.13 and FourPhonon 1.3, with our own scripts for the force constants", "known_error": "In our tests near 300 K, some in PBEsol, crystals that were too anharmonic for this method or had imaginary modes came out at 0.3 to 4 times the measured value."}, "notes": ["The crystal is taken as perfectly ordered, and any mixing of its elements on one kind of site, as in a solid solution, would usually lower the conductivity, and greatly if their masses differ widely.", "The supercells' electrons are smeared by 0.2 eV, which weakens any anomaly that comes from the Fermi surface.", "Wavevectors q are in the reciprocal axes of the conventional cell.", "The values leave out spin–orbit coupling.", "The remaining notes are on the crystal's structure and ground state.", "r²SCAN binds trivalent Yb too weakly, by about 0.6 eV for each Yb atom beyond its usual error, and divalent YbCl₂ by 0.4, in our tests against measurement. It also puts Yb's filled 4f levels too high, which narrows the gap of a compound of divalent Yb or closes it.", "r²SCAN+rVV10 can give a metal moments that are too large, or that the real one lacks, and can choose the wrong order."], "caution": "Some of these results are doubtful; see the notes after them.", "structure": {"cell": {"a": 4.036, "c": 23.775}, "sites": [["Cs", "3a", 0, 0, 0], ["Yb", "3b", 0, 0, 0.5], ["S", "6c", 0, 0, 0.2262]], "relaxed_in": "r²SCAN+rVV10", "starting_structure": "a calculated one from the Materials Project"}, "values": {"conductivity_W_per_m_K": null}, "ground_state": {"method": "r²SCAN+rVV10", "program": "dft", "energy_above_hull_meV_per_atom": 0, "magnetic_order": "antiferromagnetic"}, "notes_on_the_results": {"notes": ["The conductivity isn't settled, since in displacements as large as thermal motion's at 600 K the cubic forces are 30.8% of the harmonic ones, and we trust force constants of the lattice at rest only up to 30%. Its phonons' widths are on average 2.5% of their frequencies. The fitted force constants give no imaginary phonon.", "The solution itself came to 2.13 W/(m K), as a mean over directions. That and the figures below may be far off, and count as no values. In our tests, crystals that were too anharmonic mostly came out at 0.4 to 0.9 times their measured conductivities, but CuI at 4 times. The force constants were fitted to the forces in 78 randomly displaced supercells, without the long-range forces of Born charges, which need a gap.", "By direction, the solution came to 2.47 W/(m K) in the plane of a and b, and 1.44 along c.", "The forces are those of the antiferromagnetic state that was calculated, at 0 K. Its spins then have less symmetry than the crystal, so the fit averages the force constants over their domains, and misses the harmonic forces by 0.7%. Heat that the spins carry is left out, and so is their scattering of phonons. That scattering would lower the lattice's part, above all where the spins are disordered. In r²SCAN+rVV10 the crystal has no gap, or one of under 0.1 eV. Heat that electrons carry, which is most of a good metal's, is left out, and so is their scattering of phonons. In our test, InAs, InSb and black phosphorus, whose calculated gaps are under 0.1 eV, came within 13% of their measured conductivities. Cu, TiC and θ-TaN came within 15% of the lattice's part in published calculations that have that scattering, but W was 4 times as high. Al was about 2 to 3.5 times as high as published even without it. TiN, HfN, TaC and NbC, which were checked for their high values, were 4 to 9 times as high as published lattice parts.", "The heat capacity is 1.46 MJ/(m³ K). In displacements as large as classical thermal motion's, the cubic forces are 31% of the harmonic ones. The strongest bonds set that figure, which says little of a loosely held atom. Over all the modes, most of which carry little heat, the phonons' widths are on average 2.5% of their frequencies, and would be 1.4% without four-phonon scattering. Four-phonon collisions make 33% of the scattering of those that carry the heat.", "Half of the heat is carried by phonons below 56 cm⁻¹, and nine tenths below 99, in a spectrum that reaches 269 and whose widest gap runs from 124 to 189. Half is carried by free paths of over 13 nm, in modes that hold 3.9% of the heat capacity. Half is carried by phonons that are faster than 1.7 km/s, and half by those that live longer than 7.3 ps. These medians follow whichever modes still carry the heat, so more scattering can raise them.", "By frequency, in steps of 20 cm⁻¹ from zero, the shares of the heat are 13, 20, 21, 23, 13, 4, 0, 0, 0 and 0%, with 5% above 200. By branch, counted from the lowest at each wavevector, the first 6 carry 22, 19, 17, 13, 17 and 7%, and the other 6 together 5%.", "These are the 8 modes with the largest shares of the heat on this mesh of 3,969 wavevectors, each with its number of equivalent wavevectors, its frequency, speed and lifetime, and their joint share: branch 3 at q = (1/21, 0, 0), ×6, 17 cm⁻¹, 3.9 km/s, 32 ps, 2.4%; branch 1 at q = (0, 1/21, 1/3), ×6, 14 cm⁻¹, 2.4 km/s, 80 ps, 2.1%; branch 2 at q = (1/21, 0, 1/3), ×6, 15 cm⁻¹, 2.4 km/s, 57 ps, 1.6%; branch 3 at q = (0, 0, 1/3), ×2, 19 cm⁻¹, 4.0 km/s, 44 ps, 1.4%; branch 1 at q = (1/21, 0, 1/3), ×6, 11 cm⁻¹, 1.7 km/s, 88 ps, 1.2%; branch 3 at q = (0, 1/21, 1/3), ×6, 23 cm⁻¹, 3.6 km/s, 20 ps, 1.2%; branch 2 at q = (1/21, 0, 0), ×6, 10 cm⁻¹, 2.4 km/s, 39 ps, 1.1%; branch 1 at q = (1/21, 0, 0), ×6, 9 cm⁻¹, 2.2 km/s, 32 ps, 0.8%. The modes nearest Γ also stand for the longer waves that the mesh misses, so their shares, and those of the lowest frequencies, depend on the mesh. The four-phonon rates are sampled at random, so the lifetime and share of a mode that is scattered mostly that way can be far off.", "It would be 101% higher without four-phonon scattering, 1% higher with one isotope of each element, and 7% lower by relaxation times, which treat every collision as resisting the flow. The rise without four-phonon scattering is more than those collisions' share suggests, partly since it rests on modes with little other scattering, which are sampled coarsely. Tunnelling between modes gives 3% of it, or 0.07 W/(m K), which is left out of the shares of the heat above. Our own correction for the longest sound waves, which phono3py's mesh samples poorly, gives 5% of the conductivity. In grains of 100 nm, whose walls scatter every phonon, it is 1.76 W/(m K), or 83% as much. That includes 0.07 W/(m K) of tunnelling, which was calculated again with the walls' scattering added to the modes' widths. Of the heat in those grains, tunnelling aside, half is carried below 61 cm⁻¹ and nine tenths below 103, and the lowest three branches carry 53%. With tunnelling, the conductivity within such a grain is 2.08 W/(m K) along a, 2.08 along b and 1.10 along c. Tunnelling isn't calculated again for the mean values without four-phonon scattering and with one isotope of each element, but is held at 0.07 W/(m K).", "By the fitted force constants, the lowest optical mode at Γ is 59 cm⁻¹, moving the atoms mostly perpendicular to c, with 63% of its kinetic energy on Cs and 32% on Yb; and the lowest mode of the waves that double the cell, at q = (0, 0, 3/2), is 38 cm⁻¹, moving the atoms mostly perpendicular to c, with 78% of its kinetic energy on Yb and 22% on S. Under 40 cm⁻¹ the fit can be off by tens of cm⁻¹, and can hide a weak instability. A mode can be low because its atoms are heavy, so these shares needn't show which atom is held most loosely.", "A separate calculation of its harmonic spectrum, by frozen waves, found no imaginary mode at its own wavevectors.", "The remaining notes are on the crystal's structure and ground state.", "With an open 4f shell on Yb, the crystal may really have a gap: in our tests r²SCAN left none in NaYbS₂, to which HSE06 gave 2.2 eV."]}, "run_times": {"this_property": ["Drawing of randomly displaced supercells: 1 s on 4 vCPUs (AMD EPYC).", "r²SCAN+rVV10 single point, 82 runs (spin-polarised): from 29 s (24 atoms, 3×3×3 k-mesh) to 2.3 min (40 atoms, 48 k-points) on 16 vCPUs (AMD EPYC), summing to 82 min.", "phono3py and FourPhonon, phonon Boltzmann transport with three-phonon scattering and randomly sampled four-phonon processes, after a fit of force constants to given forces (4 atoms, 3,969 three-phonon q-points): 5.2 min on 16 vCPUs (AMD EPYC).", "Together these used 23 vCPU-hours."]}}